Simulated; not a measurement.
{"formula": "ZrZnGa", "space_group": "P6_3/mmc", "property": "orbital make-up of the electronic states", "method": {"name": "r²SCAN, with Löwdin's projections of the states", "program": "our DFT code", "known_error": "In our tests on 61 crystals, our DFT code and VASP agreed within 0.05 eV on a centre and 1 point on a share nine times in ten, but another choice of orbitals often changes a share by 10 to 60% of itself, and typically moves a centre by 0.1 eV, or by 0.3 for an early metal's d and 0.7 for a metal's p."}, "notes": ["Our DFT code projects the states on free atoms' orbitals, made orthogonal by Löwdin's method, and our own script averages over energy, so counts and shares are approximate.", "A shell's centre is the mean energy of the middle 80% of its filled states, over all its element's atoms, and its marks are the means around their 10% and 90% points. Its count includes its share of the bonds, so a formally empty shell has one too.", "In our tests against measurement (in arXiv:1505.05245 and arXiv:2007.11150), r²SCAN put the d states of Zn and Cd 1.6 to 3.2 eV too high.", "Energies are from the Fermi level, and states are counted down to −17 eV. A shell may have gaps between its marks, so its centre is a mean and needn't be a level. Weight in a distant band can pull a mark far out, and the centre too.", "Densities of states are of both spins, and are converged to about 5%, except beside narrow peaks and in dips. Those at the Fermi level are averaged over about 0.1 eV, so beside a steep edge they take in its tail.", "The rest of the states lies in shells that aren't named, such as most elements' outer s, or in no orbital, as between the atoms. Most metals' empty p shells aren't projected on, so their neighbours' counts and shares take in part of that weight."], "structure": {"cell": {"a": 4.259, "c": 6.518}, "sites": [["Zr", "2a", 0, 0, 0], ["Zn", "2c", "1/3", "2/3", 0.25], ["Ga", "2d", "1/3", "2/3", 0.75]], "relaxed_in": "r²SCAN", "starting_structure": "a calculated one from the Alexandria database"}, "values": {"filled_shells": {"Zr 4d": {"electrons_per_atom": 3.3, "centre_eV": -2.1, "lower_mark_eV": -6.3, "upper_mark_eV": -0.4}, "Zn 3d": {"electrons_per_atom": 9.9, "centre_eV": -7.7, "lower_mark_eV": -8.1, "upper_mark_eV": -7.3}, "Ga 4s": {"electrons_per_atom": 1.2, "centre_eV": -7.24, "lower_mark_eV": -9.1, "upper_mark_eV": -3.7}, "Ga 4p": {"electrons_per_atom": 2.9, "centre_eV": -2.9, "lower_mark_eV": -6.6, "upper_mark_eV": -1.1}}, "states_at_the_fermi_level_per_eV_per_atom": 0.34, "mean_states_per_eV_per_atom_in_ranges_from_the_fermi_level": {"−1.5 to 0 eV": 0.51, "−0.3 to 0 eV": 0.37, "0 to 0.3 eV": 0.3, "0 to 1.5 eV": 0.38}, "shares_at_the_fermi_level_percent": {"Zr 4d": 77, "Ga 4p": 12, "Zn 3d": 2, "Ga 4s": 1, "the rest": 10}, "states_at_the_fermi_level_per_eV_per_atom_of_its_element": {"Zr 4d": 0.79, "Zn 3d": 0.016, "Ga 4s": 0.007, "Ga 4p": 0.12}}, "ground_state": {"method": "r²SCAN", "program": "our DFT code", "energy_above_hull_meV_per_atom": 0, "magnetic_order": "none"}, "notes_on_the_results": {"notes": ["Within 1.5 eV of the Fermi level the density of states, per eV and atom and averaged over about 0.1 eV, is highest (0.89) at −1.00 eV. It stays above half of that from −2.78 to −0.78 eV, which reaches beyond those 1.5 eV. Within 1.5 eV of the Fermi level it is lowest (0.23) at +0.45 eV."]}, "run_times": {"this_property": ["Our DFT code, r²SCAN single point with density of states (6 atoms, 600 k-points, 3,240-point k-mesh for the density of states): 19 s on 4 vCPUs (AMD EPYC)."]}}